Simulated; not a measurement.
{"formula": "La4CoBi", "space_group": "C2/c", "property": "electric field gradients and quadrupole couplings", "method": {"name": "r²SCAN", "program": "dft", "known_error": "In our tests on 74 crystals, 83 quadrupole couplings of various elements lay typically 10% from the measured ones, and within 25% four times in five, though small ones can be far off."}, "notes": ["The gradients are for atoms at rest. Vzz is the tensor's principal value of largest size. A coupling is the size of eQVzz/h, for the isotope's tabulated quadrupole moment Q (Stone, IAEA, INDC(NDS)-0833, 2021, and for Bi arXiv:2503.19488). A site's number counts its element's sites in the structure's order. The gradients are calculated with harder PAW data than usual, which can change the gradients at elements other than Bi by about a tenth.", "Spin–orbit coupling is left out, which can move the gradients at and beside Bi. In our tests it moved some heavy elements' by next to nothing, and Bi's in Bi₂Se₃ by over half.", "The remaining notes are on the crystal's structure and ground state.", "r²SCAN puts the magnetic metals Cr, Fe and Co too low in energy beside many of their compounds, so one that has been made can seem unstable, most of all where that element is among its competing phases."], "caution": "Some of these results are doubtful; see the notes after them.", "structure": {"cell": {"a": 15.307, "b": 6.186, "c": 8.322, "beta": 106.36}, "sites": [["La", "8f", 0.0871, 0.1463, 0.9379], ["La", "8f", 0.1813, 0.3879, 0.6452], ["Co", "4c", 0.25, 0.25, 0], ["Bi", "4e", 0, 0.3509, 0.25]], "relaxed_in": "r²SCAN", "starting_structure": "a calculated one from the Alexandria database"}, "values": {"sites": {"La1": {"Vzz_1e21_V_per_m2": 11.4, "asymmetry": 0.72, "isotope": "139La", "quadrupole_coupling_size_MHz": 57.0, "highest_NQR_line_MHz": 11.5}, "La2": {"Vzz_1e21_V_per_m2": -10.7, "asymmetry": 0.94, "isotope": "139La", "quadrupole_coupling_size_MHz": 53.1, "highest_NQR_line_MHz": 10.3}, "Co": {"Vzz_1e21_V_per_m2": 11.3, "asymmetry": 0.26, "isotope": "59Co", "quadrupole_coupling_size_MHz": 115, "highest_NQR_line_MHz": 24.4}, "Bi": {"Vzz_1e21_V_per_m2": -10.1, "asymmetry": 0.44, "Vzz_axis": "at 26° to its shortest bond (to La)", "isotope": "209Bi", "quadrupole_coupling_size_MHz": 103, "highest_NQR_line_MHz": 16.9}}}, "ground_state": {"method": "r²SCAN", "program": "dft", "energy_above_hull_meV_per_atom": 96, "magnetic_order": "none"}, "notes_on_the_results": {"notes": ["By Löwdin's projections, Bi's p orbital along the axis of Vzz holds 1.26 electrons, and the two across it 1.23 each on average. These counts move charge from anions to cations, so they compare only between sites with like neighbours, and to about 0.03 electron. In our tests an imbalance of under 0.2 electron followed the gradient poorly.", "At La1, La2 and Co, a coarser mesh of k-points may change the gradient by up to a quarter, or by 0.04 × 10²¹ V/m² where it is small.", "Where the asymmetry is near 1, Vzz's sign and axis say little."]}, "run_times": {"this_property": ["r²SCAN single point with electric field gradients, 2 runs (12 atoms, 800 eV cutoff): 83 s (240 k-points) and 2.4 min (576 k-points) on 16 vCPUs (Intel Xeon).", "r²SCAN single point (12 atoms, 240 k-points): 49 s on 16 vCPUs (Intel Xeon).", "Together these used 74 vCPU-minutes."]}}